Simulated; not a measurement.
{"formula": "BaAl2Se4", "space_group": "Cccm", "property": "effective masses", "method": {"name": "r²SCAN+rVV10 without spin–orbit coupling or phonons, as the bare bands' conductivity masses, averaged over each edge's carriers at 300 K", "program": "The DFT code and BoltzTraP2 26.3.1", "known_error": "In our tests against HSE06 with spin–orbit coupling, r²SCAN's mean masses were 8% off for the electrons of 12 semiconductors and 13% off for the holes of nine, which were mostly too light."}, "notes": ["A carrier's mass is the harmonic mean over directions.", "The distance to the next band is the least at one k-point, among the states within 0.1 eV of the edge.", "Coordinates of k are in the reciprocal axes of the conventional cell.", "The remaining notes are on the crystal's structure and ground state.", "The gap in r²SCAN+rVV10 is typically 20 to 30% too narrow, by our tests."], "structure": {"cell": {"a": 6.192, "b": 11.353, "c": 11.385}, "sites": [["Ba", "4a", 0, 0, 0.25], ["Al", "8l", 0.0007, 0.2568, 0], ["Se", "8k", 0.25, 0.25, 0.1612], ["Se", "8l", 0.2404, 0.911, 0]], "relaxed_in": "r²SCAN+rVV10", "starting_structure": "a calculated one from the Materials Project"}, "values": {"electron_mass_mₑ": 0.56, "electron_masses_by_direction_mₑ": {"along a": 0.44, "along c": 0.51, "along b": 0.87}, "electron_density_of_states_mass_mₑ": 0.57, "effective_density_of_conduction_states_at_300_K_per_cm3": 1.1e+19, "conduction_bottom_at": "zone-boundary point k = (0, 1, 0)", "distance_to_the_next_conduction_band_eV": 0.67, "hole_mass_mₑ": 1.1, "hole_masses_by_direction_mₑ": {"along b": 0.82, "along c": 1.3, "along a": 1.5}, "hole_density_of_states_mass_mₑ": 2.8, "effective_density_of_valence_states_at_300_K_per_cm3": 1.2e+20, "valence_top_at": "Γ", "distance_to_the_next_valence_band_eV": 0.0}, "ground_state": {"method": "r²SCAN+rVV10", "program": "dft", "energy_above_hull_meV_per_atom": 0, "magnetic_order": "none"}, "run_times": {"this_property": ["r²SCAN+rVV10 single point with band energies, 6 runs (14 atoms, 24 k-points): from 7 s (bands at 34 k-points) to 30 s (bands at 320 k-points) on 16 vCPUs (AMD EPYC), summing to 2.2 min.", "r²SCAN+rVV10 single point with band energies (14 atoms, 24 k-points, bands at 1 k-point): 12 s on 4 vCPUs (AMD EPYC).", "BoltzTraP2, band interpolation and Boltzmann transport (14 atoms, 8 bands, 536 irreducible k-points): 16 s on 4 vCPUs (AMD EPYC).", "Together these used 37 vCPU-minutes."]}}